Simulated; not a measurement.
{"property": "capture of carriers at a defect's level", "host": "β-Si₃N₄", "formula": "Si3N4", "space_group": "P6_3/m", "defect": "Ge on a site of Si next to an interstitial H", "symbol": "Ge_Si–H_i", "level": "(0/-1)", "series": ["Capture at the levels of Ge_Si–H_i in β-Si₃N₄", "Capture at the (0/-1) level of Ge_Si in β-Si₃N₄, alone and with a neighbouring defect", "Capture at the (0/-1) level of H_i in β-Si₃N₄, alone and with a neighbouring defect"], "method": "Every value is calculated by DFT, and not measured, in our plane-wave PAW DFT code. Each is under its method's name: the screened hybrid HSE06; DD-r²SCAN, which is r²SCAN with a share of 1/ε∞ = 0.248 of unscreened exact exchange; the middle-range hybrid HISS; or plain r²SCAN, whose gap is too narrow. The cell has 168 sites, on r²SCAN's lattice, with one mean-value k-point and smooth cutoffs centred on 480 eV (HSE06 and HISS) and 510 eV (DD-r²SCAN and r²SCAN). Each charge's start came from a search of many sites, shapes and spins in r²SCAN and HSE06, on an earlier build. HSE06 relaxed those starts. To find two states that a downhill path joins, one charge's structure is then given the other charge and relaxed. Each method relaxed both states at those spins, and followed each along the line through the minima, with closed shells kept unpolarised. Lower electronic states were searched for at both minima's structures, and not at the other points. The points take a looser SCF tolerance than the default, which moved a test's energy by under 0.2 meV. Where the carrier leaves its orbital on the defect, the difference of the two curves is extended as a straight line. Levels have Kumagai and Oba's correction (Phys. Rev. B 89, 195205), and count from that method's own band edges. The ions beyond the cell are added, as a second vibration that a point charge displaces, to the relaxation energies, Huang–Rhys factors, light, barriers and cross-sections. Cross-sections follow Alkauskas, Yan and Van de Walle (Phys. Rev. B 90, 075202), on each method's anharmonic curves. All take HSE06's electron–phonon coupling with the bands within 26 meV of the edge, uncorrected for the cell's charge, and a point charge's Sommerfeld factor at HSE06's harmonic mean mass. That analysis is by our own code. There is no spin–orbit coupling, dispersion term, vibrational entropy or narrowing of the gap by vibrations.", "lab_check": {"result": "This kind missed most of the marks that were set before it was compared with measurements. Only its levels passed. The figures are HSE06's, mostly for Si, Ge and GaN, and no gate oxide or silicon nitride was checked.", "levels": "Passed in HSE06 and DD-r²SCAN, and missed in the other two. 55 of 57 were found, and missed by 0.13 eV on average (10% of the gap), and by up to 0.67. DD-r²SCAN's missed by 0.13, HISS's by 0.18 and r²SCAN's by 0.28. Differences within a host missed by 0.14 eV, which is 90% of their mean size, though those over 0.2 eV had the right sign in 93% of pairs. The only three in oxides (Ga₂O₃ and ZnO) were all about 0.4 eV too shallow (34 to 71% of their depth). HSE06's gaps of GaN and AlN are 8% too narrow, and the other hybrids' 5 to 16% too wide. Oxides' gaps may be further off.", "relaxation_energies": "Missed. 20 were too large by 0.17 eV on average (53% of the measured mean), as an offset and not a factor, and the other hybrids' were larger still. In GaN about 0.07 eV of that comes from how the measured ones are defined. Changes within a host were good to 28%, and those over 0.1 eV had the right sign in 96% of pairs. Ten phonon energies were 37% too low, largely as they leave out the ions beyond the cell.", "light": "Missed. All 16 energies were too low, by 0.45 eV on average (17%; DD-r²SCAN's missed by 12% and HISS's by 11%) and by up to 1.3 in ZnO, though changes over 0.2 eV within a host all had the right sign. Ten widths in GaN were within 11% on average, but their order was unreliable.", "cross_sections": "Missed badly. 30 of 44 got a value. The 16 that release under three times their relaxation energy were off by a median factor of 10, and by up to 10⁵. The other 14 were off by a median factor of about 6,000, and by up to 10¹⁰ or more, nearly all too low, as were all 7 at attractive centres.", "barriers": "Missed. The cross-sections' own had a value for only 11, which missed by 0.02 eV on average, or as much as their size. Of the 16 classical barriers on the curves, 8 were under 0.1 eV, and the rest were 0.12 to 2.3 eV. So a high barrier or a small cross-section here doesn't show that the real capture is slow."}, "known_error": "A random sample, of 69 levels of 25 defects, was repeated in HSE06 in a cell about twice as large, at one k-point. In gaps over 2 eV the levels moved by 0.3% of the gap on average, the relaxation energies by 1.5% of their mean and the barriers by 5% of theirs. In narrower gaps those were 1.3%, 7% and 27%, the last mostly in a few cases. Cross-sections typically moved under twofold, but at worst by over 10⁵ (in Ge). By the later, fuller set of those repeats, about one in nine distances between the minima, and one in seven Huang–Rhys factors, moved by 10% or more. Searching 26 crossings in all coordinates changed their barriers by about 20% of their mean, and lowered 5 by over 0.1 eV. In a small cell, VASP's HSE06 repeated 172 sums of the two relaxation energies to 0.3% of their mean in the wider gaps, and to 0.5% in the narrower. In one more it ended in another electronic state, and was 55% higher. A barrier that rests on an extended curve is rough. Searching 61 defects again, with three times the random moves, found a lower state at 7 of their 183 stable charges (4%).", "definitions": "Q is the mass-weighted distance along the straight line from the higher charge's minimum (x = 0) to the lower's (x = 1). A charge's relaxation energy is its energy at the other's structure above its own minimum. Its phonon energy is from the cell's curvature along Q about that minimum, and its Huang–Rhys factor counts the phonons in its relaxation. A barrier on the curves is the least classical energy at which the two states meet, with the carrier at its band's edge. Tunnelling or a crossing off the line can make a real activation energy far lower, and a repulsive centre's field adds to it. Marcus's is (released − λ)²/4λ, for the mean relaxation energy λ, where the two are within twofold. A capture is inverted if it releases more than the final charge's relaxation energy. Light's energies are vertical ones, between the level and that band's edge. They're given where they lie in the gap and both charges keep the carrier on the defect, and don't show that it glows. A width is at half height, for a Gaussian. It takes one vibration along the line for all those in the cell, and so is narrower than they would give wherever soft and stiff ones both take part. A cross-section is for direct capture by many phonons alone, into one final structure, and is the coefficient over √(3kT/m), with the density-of-states mass. It leaves out capture through excited or hydrogen-like states, other vibrations, Auger capture and light, so a real one can be far larger. The carrier is taken to be in its band, though many oxides trap holes by themselves. A host's atom between the sites, with an empty site beside it, has sometimes just swung aside by about 1 Å, with its bonds whole. A small v is a vacancy.", "notes_with_values_in_HSE06_unless_they_name_another_method": ["Some of these results are doubtful; see the notes after them."], "band_gap_eV": {"HSE06": 5.77, "DD-r²SCAN": 6.95, "HISS": 6.62, "r²SCAN": 4.99}, "level_above_valence_band_eV": {"HSE06": 2.34, "DD-r²SCAN": 2.99, "HISS": 2.94, "r²SCAN": 1.72}, "distance_between_the_minima_u½Å": {"HSE06": 2.54, "DD-r²SCAN": 2.55, "HISS": 2.64, "r²SCAN": 2.45}, "longest_move_of_an_atom_Å": {"HSE06": 0.28, "DD-r²SCAN": 0.28, "HISS": 0.29, "r²SCAN": 0.27}, "part_of_each_relaxation_energy_from_ions_beyond_the_cell_eV": 0.21, "states": [{"charge": 0, "net_spin_μB": 1, "structure_in_HSE06": "One Ge lies between the sites, with 3 N at 1.85 to 1.88 Å and 1 H at 2.36 Å. One H lies between the sites, with 1 N at 1.00 Å. A 4-fold site of Si is empty, 1.44 Å from the Ge and 0.92 Å from the H. Those two atoms are 2.36 Å apart.", "relaxation_energy_eV": {"HSE06": 1.03, "DD-r²SCAN": 1.09, "HISS": 1.14, "r²SCAN": 0.95}, "phonon_energy_meV": {"HSE06": 34, "DD-r²SCAN": 35, "HISS": 35, "r²SCAN": 34}, "Huang_Rhys_factor": {"HSE06": 26.0, "DD-r²SCAN": 27.0, "HISS": 29.0, "r²SCAN": 24.0}}, {"charge": -1, "net_spin_μB": 0, "structure_in_HSE06": "One Ge lies between the sites, with 3 N at 1.95 to 2.03 Å. A 4-fold site of Si is empty, 1.72 Å from the Ge and 0.87 Å from the H. Those two atoms are 2.58 Å apart.", "relaxation_energy_eV": {"HSE06": 1.17, "DD-r²SCAN": 1.22, "HISS": 1.28, "r²SCAN": 1.11}, "phonon_energy_meV": {"HSE06": 34, "DD-r²SCAN": 35, "HISS": 35, "r²SCAN": 35}, "Huang_Rhys_factor": {"HSE06": 30.0, "DD-r²SCAN": 30.0, "HISS": 32.0, "r²SCAN": 28.0}}], "electron_capture": {"reaction": "Ge_Si–H_i(0) + e⁻ → Ge_Si–H_i(-1)", "centre": "neutral", "energy_released_eV": {"HSE06": 3.43, "DD-r²SCAN": 3.96, "HISS": 3.69, "r²SCAN": 3.27}, "Marcus's_barrier_eV": {"HSE06": 1.23, "DD-r²SCAN": 1.7, "HISS": 1.27, "r²SCAN": 1.23}, "emitted_light_eV": {"HSE06": 2.26, "DD-r²SCAN": 2.74, "HISS": 2.41, "r²SCAN": 2.17}, "its_width_at_0_K_eV": {"HSE06": 0.59, "DD-r²SCAN": 0.6, "HISS": 0.61, "r²SCAN": 0.58}, "absorbed_light_that_frees_the_carrier_eV": {"HSE06": 4.46, "DD-r²SCAN": 5.04, "HISS": 4.83, "r²SCAN": 4.22}, "direct_multiphonon_cross_section_at_300_K_cm²": {"HSE06": 3.9e-24, "DD-r²SCAN": "under 1e-24", "HISS": "under 1e-24", "r²SCAN": 1e-23}, "in_HSE06": {"coupling_eV_per_u½Å": 0.0086, "coupling_taken_at": "Ge_Si–H_i(-1)", "Sommerfeld_factor_at_300_K": 1.0, "coefficient_at_300_K_cm³_per_s": 5.5e-17, "cross_section_cm²": {"150 K": "under 1e-24", "450 K": 4.7e-23}, "its_activation_energy_near_300_K_eV": 0.13}}, "hole_capture": {"reaction": "Ge_Si–H_i(-1) + h⁺ → Ge_Si–H_i(0)", "centre": "attractive", "energy_released_eV": {"HSE06": 2.34, "DD-r²SCAN": 2.99, "HISS": 2.94, "r²SCAN": 1.72}, "barrier_rests_on_an_extended_curve_in": "DD-r²SCAN", "Marcus's_barrier_eV": {"HSE06": 0.35, "DD-r²SCAN": 0.74, "HISS": 0.62, "r²SCAN": 0.12}, "emitted_light_eV": {"HSE06": 1.31, "DD-r²SCAN": 1.91, "HISS": 1.8, "r²SCAN": 0.77}, "its_width_at_0_K_eV": {"HSE06": 0.52, "DD-r²SCAN": 0.54, "HISS": 0.55, "r²SCAN": 0.51}, "absorbed_light_that_frees_the_carrier_eV": {"HSE06": 3.51, "DD-r²SCAN": 4.21, "HISS": 4.21, "r²SCAN": 2.82}, "doubts_on_the_cross_section": "An attractive centre often captures much faster through its hydrogen-like states.", "direct_multiphonon_cross_section_at_300_K_cm²": {"HSE06": 6.8e-18, "DD-r²SCAN": 2.8e-21, "HISS": 2.2e-20, "r²SCAN": 1.7e-15}, "its_range_among_the_hybrids_in_decades": 3.4, "in_HSE06": {"coupling_eV_per_u½Å": 0.016, "coupling_taken_at": "Ge_Si–H_i(0)", "Sommerfeld_factor_at_300_K": 21.0, "coefficient_at_300_K_cm³_per_s": 7.8e-11, "cross_section_cm²": {"150 K": 4.8e-18, "450 K": 1.4e-17}, "its_activation_energy_near_300_K_eV": 0.03}}, "agreement_between_methods": {"the_level_lies": {"in the gap's lower half": "HSE06, DD-r²SCAN, HISS and r²SCAN"}, "the_lower_barrier_on_the_curves_is": {"the hole's": "HSE06, DD-r²SCAN, HISS and r²SCAN"}, "the_electron's_capture_is": {"inverted": "HSE06, DD-r²SCAN, HISS and r²SCAN"}, "the_hole's_capture_is": {"inverted": "HSE06, DD-r²SCAN, HISS and r²SCAN"}, "range_of_λ_among_the_hybrids_as_percent_of_its_mean": 10}, "atoms_in_HSE06": {"orbital_that_takes_the_carrier": "By Löwdin's projections at x = 0.5 and one k-point, which can make like atoms differ, it has 55% on Ge1 (mostly s), 12% on N4 (mostly p), 7% on N3 (mostly p), 7% on N2 (mostly p) and 6% on N5 (mostly p), and 1% on the half of the atoms that is furthest from the defect.", "bonds_and_near_distances_that_change_most_Å_from_0_to_-1": ["N3–Ge1 1.878 → 2.026", "N2–Ge1 1.879 → 2.026", "N4–Ge1 1.854 → 1.954", "Si3–N2 1.725 → 1.697", "N3–Si2 1.724 → 1.697", "Si1–N2 1.722 → 1.698"], "columns": "atom | place at x = 0, in Å from the defect's middle | move to x = 1, in Å | moments at x = 0 and 1, in μB | Bader charges likewise", "nearest_atoms": ["Ge1 | -1.10 -0.62 -0.01 | -0.19 -0.20 0.00 | 0.47 0.00 | 1.61 1.16", "H1 | 0.96 0.51 0.01 | -0.04 -0.02 -0.02 | 0.00 0.00 | 0.41 0.45", "N1 | 1.90 0.87 -0.01 | -0.03 -0.01 0.00 | 0.00 0.00 | -2.01 -2.04", "N3 | -0.85 0.49 -1.50 | 0.00 0.00 0.02 | 0.07 0.00 | -2.15 -2.22", "N4 | 0.38 -1.73 -0.01 | 0.06 0.01 0.00 | 0.12 0.00 | -2.13 -2.22", "N5 | -3.11 0.81 -0.01 | -0.06 0.10 0.00 | 0.07 0.00 | -2.35 -2.38", "Si1 | -2.35 1.34 1.50 | 0.03 -0.01 -0.02 | 0.01 0.00 | 3.19 3.19", "Si2 | 0.11 0.09 -2.88 | -0.02 0.01 0.03 | 0.01 0.00 | 3.19 3.18", "Si3 | 0.11 0.08 2.86 | -0.02 0.01 -0.04 | 0.01 0.00 | 3.19 3.18"]}, "curves_in_HSE06": {"columns": "x | Q in u½Å | the cell's energy in eV above its own minimum, of Ge_Si–H_i(0) | of Ge_Si–H_i(-1). Brackets mark a point that the curve leaves out, as one charge's electrons are changing their state there or before it, and a dash one that wasn't obtained.", "points": ["-1.71 | -4.35 | 2.573 | (6.423)", "-0.81 | -2.07 | 0.600 | 3.140", "-0.40 | -1.02 | 0.145 | 1.893", "0.00 | 0.00 | 0.000 | 0.962", "0.25 | 0.64 | 0.055 | 0.537", "0.50 | 1.27 | 0.216 | 0.236", "0.75 | 1.91 | 0.475 | 0.058", "1.00 | 2.54 | 0.822 | 0.000", "1.39 | 3.53 | 1.508 | 0.132", "1.83 | 4.65 | 2.457 | 0.583", "2.31 | 5.87 | (3.465) | 1.375", "2.84 | 7.24 | – | 2.567"]}, "host_crystal": {"primitive_cell_Å": ["0.0000 0.0000 -2.9061", "3.8027 -6.5865 0.0000", "-7.6055 0.0000 0.0000"], "supercell_matrix": [[0, 2, 1], [0, 1, -1], [-4, -1, 0]], "nearest_image_Å": 13.2, "means_over_directions_in_r²SCAN": {"optical_permittivity": 4.02, "static_permittivity": 7.75, "mean_longitudinal_optical_phonon_meV": 130}, "masses_of_one_band_and_valley_in_HSE06": {"electron": {"density_of_states": 0.71, "harmonic_mean": 0.47}, "hole": {"density_of_states": 1.0, "harmonic_mean": 0.96}}}, "notes_on_the_results": {"notes_with_values_in_HSE06_unless_they_name_another_method": ["In Ge_Si–H_i(0), Ge has left its site.", "Ge_Si–H_i(0) is never the lowest charge (a negative U), by at least 0.68 eV: +1 and -1 are equal at 3.02 eV from the valence band's edge.", "In Ge_Si–H_i(-1), Ge has left its site."]}, "run_times": ["HSE06 relaxation and search for lower electronic states in our DFT code, 3 runs (169 atoms): 17 to 26 s each on one H100.", "HSE06 in our DFT code: both charges' relaxations, the points of both curves, and the searches for lower electronic states (169 atoms): 122 s on one H100.", "HSE06 relaxation of the perfect supercell, and band edges in the primitive cell, in our DFT code (168 atoms): 27 s on one H200.", "HSE06 electron–phonon couplings with the band edges in our DFT code (169 atoms): 106 s on one H100.", "DD-r²SCAN in our DFT code: both charges' relaxations, the points of both curves, and the searches for lower electronic states (169 atoms): 177 s on one H100.", "DD-r²SCAN relaxation of the perfect supercell, and band edges in the primitive cell, in our DFT code (168 atoms): 17 s on one H200.", "HISS in our DFT code: both charges' relaxations, the points of both curves, and the searches for lower electronic states (169 atoms): 194 s on one H100.", "HISS relaxation of the perfect supercell, and band edges in the primitive cell, in our DFT code (168 atoms): 37 s on one H200.", "r²SCAN in our DFT code: both charges' relaxations, the points of both curves, and the searches for lower electronic states (169 atoms): 550 s on 32 vCPUs (AMD EPYC 9755).", "r²SCAN relaxation of the perfect supercell, and band edges in the primitive cell, in our DFT code (168 atoms): 12 s on 32 vCPUs (AMD EPYC)."]}